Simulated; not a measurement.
{"material": "amorphous La₂Si₂O₇ on InAlAs₂", "family": "amorphous insulators on silicon, germanium and other cubic channels", "design": {"channel": "InAlAs2", "host": "Si", "guest": "La", "share": 0.5, "nitrogen": 0}, "what": "band alignment of amorphous La₂Si₂O₇ and InAlAs₂(001), as the mean of 10 stacks", "method": "A stack is periodic, with two abrupt interfaces on InAlAs₂(001), and has no native oxide, interlayer, hydrogen or fixed charge. Both of the channel's faces end in Al and In. The insulator has just enough extra anions to take the electrons of the faces' cut bonds. The channel is an unstrained, ordered cell of eight atoms, and not a random alloy. The insulator was melted and quenched between the faces by the learned potential PET-MAD, with every mass set to 25 u, under restraints that keep the channel whole, its back bonds free of anions, the anions apart and the film unpolarised. Then r²SCAN relaxed it for up to about eight steps at one k-point, with the channel's inner planes held, and lined up the two sides by the potentials at their atoms. The insulator's edges are medians over 6 cells of the glass alone, which PET-MAD quenched and r²SCAN relaxed. They are from PBE0 with 1/ε∞ of exact exchange, in one snapshot of PET-MAD's zero-point and 300 K vibrations. The channel's edges are HSE06's at r²SCAN's lattice, with the valence edge raised as spin–orbit coupling raises r²SCAN's. The code is our DFT code, but for the channel's lattice and spin–orbit shift and the glass's ε∞, which are VASP's. The optical permittivity is from r²SCAN in VASP.", "check_against_measurements": {"summary": "This method failed its check, against internal photoemission from one group on 12 channels and photoemission from seven groups on silicon. Between channels, a change in the insulator's conduction edge over the channel's valence edge was 0.68 eV off (root mean square), where 0.5 was allowed and predicting no change gives 0.70. A change of insulator was 0.69 eV off for electrons, against 0.64, and 0.87 for holes, against 0.92. Without silica, both were about twice as far off as predicting no change. Against internal photoemission, the conduction edges of insulators other than silica lay 0.5 eV too low on silicon, on average, and 0.5 eV too high on germanium. Barriers for holes were 0.7 eV too high on average, and Al₂O₃'s and HfO₂'s on silicon 0.9 to 2.3 eV too high. Nine of the alloy channels weren't compared, SiGe among them. The channel's gap, which the barrier for electrons subtracts, is unchecked, as are the density, the permittivity and the bonds.", "properties": {}}, "caveats": ["The potential feels no long-range field, and it sets where the ions near the interface end up, and so the interface's dipole. Melting eight pairs again in r²SCAN moved their mean barriers by up to 0.7 eV, and the standard errors leave that out.", "A stack has a gap if r²SCAN gives it over 0.3 eV at its one k-point. The others are averaged in, and the mean is unsound if they are the majority.", "By our own rule, a cell is partly crystallised if its cations' strongest Bragg peak is over half a perfect crystal's. Glassy ones have 0.15 to 0.4 of it, and some lie between.", "The hybrid's gaps of these glasses can miss those of real films by about 2 eV either way. Silica's is 9.9 eV against a measured 8.9 (Afanas'ev and Stesmans, 2000)."], "percent_of_stacks_with_a_gap": 100.0, "channel_gap_ev": 1.361, "values": {"electron_barrier_ev": 2.53, "hole_barrier_ev": 2.861, "insulator_gap_ev": 6.751, "density_g_cm3": 4.48, "optical_permittivity": 3.163}, "standard_errors_of_sampling": {"electron_barrier_ev": 0.139, "hole_barrier_ev": 0.098, "insulator_gap_ev": 0.144, "density_g_cm3": 0.024, "optical_permittivity": 0.019}, "standard_deviation_between_stacks_ev": 0.236, "with_the_glass_edges_from": {"r2scan": {"electron_barrier_ev": 1.663, "hole_barrier_ev": 1.598}, "hse06": {"electron_barrier_ev": 2.001, "hole_barrier_ev": 2.313}, "dielectric_dependent_pbe0_at_rest": {"electron_barrier_ev": 2.561, "hole_barrier_ev": 3.093}}, "partly_crystallised_but_counted_with_the_rest": {"stacks": "0 of 10", "cells_of_the_glass": "0 of 6"}, "definitions": "The barrier for holes is the channel's valence edge less the insulator's, and that for electrons is the insulator's conduction edge less the channel's. By our own rule, the glass's valence edge passes over one filled level for every 20 anions, which in oxides usually puts it 0.2 to 0.7 eV under the highest, and with nitrogen can put it further. Its conduction edge passes over up to as many empty levels that are spread over fewer than ten atoms.", "run_times": ["r²SCAN and HSE06 on the channel's crystal in our DFT code (8 atoms): 322 s on 16 vCPUs (Intel Xeon).", "melt, quench and vibrations of the glass with PET-MAD, 6 runs (99 atoms): 2,179 to 2,580 s each on 4 vCPUs (AMD EPYC).", "r²SCAN relaxation of the glass in our DFT code, 6 runs (99 atoms): 121 to 336 s each on 16 vCPUs (AMD EPYC, Intel Xeon).", "levels of the glass in our DFT code, once with HSE06 and twice with dielectric-dependent PBE0, 6 runs (99 atoms): 197 to 767 s each on 16 vCPUs (AMD EPYC, Intel Xeon).", "melt and quench of the insulator on the channel with PET-MAD, 10 runs (243 atoms): 858 to 1,588 s each on 16 vCPUs (AMD EPYC, Intel Xeon).", "r²SCAN relaxation of the stack in our DFT code, 10 runs (243 atoms): 388 to 1,106 s each on 16 vCPUs (AMD EPYC, Intel Xeon)."]}